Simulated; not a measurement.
{"formula": "CaPt7Bi2P2", "space_group": "I4/mmm", "property": "orbital make-up of the electronic states", "method": {"name": "r²SCAN, with Löwdin's projections of the states", "program": "our DFT code", "known_error": "In our tests on 61 crystals, our DFT code and VASP agreed within 0.05 eV on a centre and 1 point on a share nine times in ten, but another choice of orbitals often changes a share by 10 to 60% of itself, and typically moves a centre by 0.1 eV, or by 0.3 for an early metal's d and 0.7 for a metal's p."}, "notes": ["Our DFT code projects the states on free atoms' orbitals, made orthogonal by Löwdin's method, and our own script averages over energy, so counts and shares are approximate.", "A shell's centre is the mean energy of the middle 80% of its filled states, over all its element's atoms, and its marks are the means around their 10% and 90% points. Its count includes its share of the bonds, so a formally empty shell has one too.", "Energies are from the Fermi level, and states are counted down to −12 eV, or −17 for Bi 6s, Bi 6p and P 3p. A shell may have gaps between its marks, so its centre is a mean and needn't be a level. Weight in a distant band can pull a mark far out, and the centre too.", "Densities of states are of both spins, and are converged to about 5%, except beside narrow peaks and in dips. Those at the Fermi level are averaged over about 0.1 eV, so beside a steep edge they take in its tail.", "The rest of the states lies in shells that aren't named, such as most elements' outer s, or in no orbital, as between the atoms. Most metals' empty p shells aren't projected on, so their neighbours' counts and shares take in part of that weight.", "The empty d shell of Ca is projected on for the shares, and not for the counts.", "The d shell of Ca is wide enough to take in part of the neighbours' states, so its weight at the Fermi level can be too high.", "These states are calculated without spin–orbit coupling, which would split Bi 6p and Pt 5d."], "structure": {"cell": {"a": 3.987, "c": 29.361}, "sites": [["Ca", "2a", 0, 0, 0], ["Pt", "2b", 0, 0, 0.5], ["Pt", "4e", 0, 0, 0.3062], ["Pt", "8g", 0, 0.5, 0.0745], ["Bi", "4e", 0, 0, 0.2099], ["P", "4e", 0, 0, 0.3838]], "relaxed_in": "r²SCAN", "starting_structure": "a calculated one from the Alexandria database"}, "values": {"filled_shells": {"Pt 5d": {"electrons_per_atom": 9.0, "centre_eV": -3.43, "lower_mark_eV": -5.7, "upper_mark_eV": -1.6}, "Bi 6s": {"electrons_per_atom": 1.9, "centre_eV": -10.95, "lower_mark_eV": -12.4, "upper_mark_eV": -4.7}, "Bi 6p": {"electrons_per_atom": 3.0, "centre_eV": -3.36, "lower_mark_eV": -6.1, "upper_mark_eV": -0.7}, "P 3p": {"electrons_per_atom": 3.4, "centre_eV": -5.21, "lower_mark_eV": -7.4, "upper_mark_eV": -1.2}}, "states_at_the_fermi_level_per_eV_per_atom": 0.44, "mean_states_per_eV_per_atom_in_ranges_from_the_fermi_level": {"−1.5 to 0 eV": 0.48, "−0.3 to 0 eV": 0.33, "0 to 0.3 eV": 0.36, "0 to 1.5 eV": 0.35}, "shares_at_the_fermi_level_percent": {"Pt 5d": 33, "Bi 6p": 20, "P 3p": 16, "Ca 3d": 6, "Bi 6s": 2, "the rest": 23}, "states_at_the_fermi_level_per_eV_per_atom_of_its_element": {"Ca 3d": 0.3, "Pt 5d": 0.25, "Bi 6s": 0.055, "Bi 6p": 0.52, "P 3p": 0.43}}, "ground_state": {"method": "r²SCAN", "program": "our DFT code", "energy_above_hull_meV_per_atom": 43, "magnetic_order": "none"}, "notes_on_the_results": {"notes": ["Within 1.5 eV of the Fermi level the density of states, per eV and atom and averaged over about 0.1 eV, is highest (0.83) at the lower end of that range. Within 1.5 eV of the Fermi level it is lowest (0.28) at +0.35 eV."]}, "run_times": {"this_property": ["Our DFT code, r²SCAN single point with density of states, 2 runs (12 atoms, 9×9×9 k-mesh, 17×17×17 k-mesh for the density of states): 36 to 44 s each on 16 vCPUs (AMD EPYC).", "Of these, the runs added for the analysis of the shells (methods run: r²SCAN) used 9.6 vCPU-minutes.", "Of these, the runs added for the analysis of the Fermi level (methods run: r²SCAN) used 12 vCPU-minutes.", "A calculation may also rest on runs that weren't added for it."]}}